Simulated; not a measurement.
{"step": "SiH2F* → SiHF* + H*", "face": "CsCl-type RuSi(110)", "about": "Part of a network of reactions for the thermal atomic layer deposition of RuSi on itself. The slab was cut from the crystal at rev-vdW-DF2's lattice (a = 2.931 Å), and is 6.3 Å thick, with its lowest 50% of atoms held and Ru and Si outermost. In rev-vdW-DF2 it had the lowest surface energy of 8 endings of 5 low-index faces that aren't polar, each in its smallest cell, at chemical potentials midway between those of the film's equilibria with its two neighbouring solids. In rev-vdW-DF2's tests of this slab with Cl, CO and an adatom, a finer k-mesh than the energies' moved an energy of adsorption by up to 0.03 eV (1.5%), a wider cell (where the site was the same) by 0.02 eV (1.1%), and more held layers by 0.04 eV (2.2%), where the percentages are of those energies' mean size. The film is taken to be this form of the crystal, though it may grow in another, or be amorphous.", "method": "Plane-wave PAW DFT in our DFT code. rev-vdW-DF2 made the structures and vibrations, from starts that learned potentials proposed, and r²SCAN+rVV10, optB88-vdW and RPBE are single points on those structures. optB88-vdW is close kin to rev-vdW-DF2, so their agreement shows little, and RPBE has no dispersion, so it binds large fragments too weakly. A star marks what is adsorbed. Each fragment is alone in its cell on a clean face, where a film that grows is crowded and rough. Energies are electronic, with no zero-point energy unless they say so. The slab is Ru32Si32, with its lowest 32 atoms held, in a cell of 0.97 nm² by 22.5 Å, with a dipole correction. Its k-mesh is 2×2 shifted for structures and 3×3 for energies, which are extrapolated from a Gaussian smearing of 0.2 eV. Each energy had a search for lower electronic states. rev-vdW-DF2's also tested for a magnet, and the other methods have spin only where it found one. Wavenumbers are with the slab held still, so by the reduced mass the stretch of a bond to one of its atoms is too low, by up to about half where that atom is much the lighter. Reactants and products are each at their lowest found, and apart, from runs that aren't among those timed here. Atoms count as bonded within 1.22 times the sum of their covalent radii plus 0.1 Å, and hollows of different stacking aren't told apart.", "search": "The learned potential PET-MAD began 18 scans and 40 guesses with the bonds half made, and refined the lowest, which it also tried at 24 other places. Another learned potential climbed from 32 copies of the lowest tops. DFT tried 3 of the lowest paths, and a lower one may exist. Moves between sites and conformers are taken to be faster than the step. One calculator jumped between all these structures, which is the likely cause of any warning on its trajectory's energy.", "known_errors": ["Against 15 barriers of small molecules on Ru, Rh, Ir and NiAl, derived from measurements (three are those of functionals that match molecular beams, one of them RPBE), the mean absolute error was 0.41 eV (46% of the mean size) in rev-vdW-DF2, 0.50 (55%) in r²SCAN+rVV10, 0.35 (39%) in optB88-vdW and 0.16 (18%) in RPBE. On average rev-vdW-DF2 put the 7 from the gas 0.56 eV (77%) too low, the 5 splittings on the surface 0.29 eV (31%) too low and the 3 recombinations 0.28 eV (22%) too high. In rev-vdW-DF2, 29 differences between them of over 0.2 eV (0.87 on average) were 58% off, and 86% had the right sign. So rev-vdW-DF2 missed our pass mark (0.2 eV and 25%, with differences under 50% off and 85% right in sign). RPBE met it. Trends between faces are barely tested. No measured case had a halogen, a precursor or a large ligand, or was on Mo or a silicide.", "A random 162 steps were searched again on PET-MAD alone, about three times as hard and from another seed. In rev-vdW-DF2 its top was over 0.1 eV lower (about 14% of a typical barrier) in 24, and that much higher in 11. Only 10 of the lower ones were converged saddles that lead to the products, and those were at most 0.5 eV lower.", "As a test of the program alone, VASP made r²SCAN+rVV10 single points on the same structures for 1099 steps of smaller fragments without spin. Its barriers differed from our DFT code's by a mean 0.004 eV (0.6% of their mean size), and by at most 0.03."], "outcome": "The top is a saddle that was converged on DFT's forces, with a negative curvature along its mode. DFT relaxations from its two sides gave the structures before and after it. Those could stop at 0.05 eV/Å, so either may be a shelf and no true minimum.", "top_above_the_reactants_eV": {"rev-vdW-DF2": 0.54, "r²SCAN+rVV10": 0.66, "optB88-vdW": 0.57, "RPBE": 0.6, "range": "0.12 eV, 20% of their mean size (0.12 eV without RPBE)"}, "reaction_energy_eV": {"rev-vdW-DF2": 0.24, "r²SCAN+rVV10": 0.31, "optB88-vdW": 0.24, "RPBE": 0.28, "range": "0.07 eV, 26% of their mean size (0.07 eV without RPBE)", "signs": "agree"}, "rates": {"about": "By transition-state theory, at kT/h over the highest in free energy of the top and the two sides, with no tunnelling, diffusion or count of equivalent paths. Where two fragments meet, a constant is per site, and is to be multiplied by both coverages. The adsorbate's atoms vibrate harmonically on a rigid slab, with imaginary modes and those under 50 cm⁻¹ raised to that, which understates the entropy of what is loosely bound.", "°C": [200, 300, 400], "forward": {"rev-vdW-DF2_zero_point_change_to_the_top_eV": -0.09, "rev-vdW-DF2_prefactor_over_the_top_at_300_°C_per_s": "2.2e+13", "log10_rate_constant_per_s": {"rev-vdW-DF2": [8.4, 9.4, 10.0], "r²SCAN+rVV10": [7.2, 8.4, 9.2], "optB88-vdW": [8.1, 9.1, 9.8], "RPBE": [7.8, 8.9, 9.6], "range": [1.2, 1.0, 0.8], "range_without_RPBE": [1.2, 1.0, 0.8]}}, "backward": {"rev-vdW-DF2_zero_point_change_to_the_top_eV": -0.05, "rev-vdW-DF2_prefactor_over_the_top_at_300_°C_per_s": "8.8e+12", "log10_rate_constant_per_s": {"rev-vdW-DF2": [10.2, 10.7, 11.1], "r²SCAN+rVV10": [9.8, 10.3, 10.8], "optB88-vdW": [9.9, 10.5, 10.9], "RPBE": [9.9, 10.5, 10.9], "range": [0.4, 0.4, 0.3], "range_without_RPBE": [0.4, 0.4, 0.3]}}}, "in_rev-vdW-DF2": {"apart": {"SiH2F*": "Si to 2 Ru; H to 1 Ru", "SiHF*": "Si to 2 Ru and 1 Si", "H*": "H to 1 Ru"}, "along_the_path": {"before": {"eV_against_the_top_on_the_structures_mesh": -0.52, "parting_Si2–H3_Å": 1.76, "bonded": "Si to 2 Ru; H to 1 Ru"}, "top": {"eV_against_the_top_on_the_structures_mesh": 0.0, "parting_Si2–H3_Å": 3.51, "bonded": "Si to 2 Ru and 1 Si; H to 1 Ru"}, "after": {"eV_against_the_top_on_the_structures_mesh": -0.21, "parting_Si2–H3_Å": 4.51, "bonded": "Si to 2 Ru and 1 Si; H to 1 Ru"}}, "at_the_top": {"bonds_to_the_slab_Å": {"Si2–Ru(s)": [2.39, 2.48], "Si2–Si(s)": [2.87], "H3–Ru(s)": [1.69]}, "own_bonds_Å": {"F1–Si2": 1.63, "Si2–H4": 1.5}, "bader_charge_e": 0.11, "bader_charges_e": {"F1": -0.86, "Si2": 1.76, "H3": -0.15, "H4": -0.63}, "work_function_eV": {"clean": 5.14, "with_it": 5.41}, "d_band_centre_of_the_bonded_atoms_when_clean_eV": -1.33, "largest_move_of_a_slab_atom_Å": 0.14, "wavenumbers_cm-1": "472i 73 94 180 181 231 317 489 798 829 1572 2089", "structure_Å": "F1 0.00 0.00 2.91; Si2 1.00 -0.80 1.90; H3 2.86 2.10 1.27; H4 1.96 -1.42 2.87; Si(s) 2.78 -1.86 -0.08; Ru(s) 0.16 -1.85 -0.08; Ru(s) 1.84 0.50 -0.02; Ru(s) 3.49 2.85 -0.11"}}, "run_times": ["a search for a fragment's poses with the learned potential PET-MAD (68 atoms): 107 s on 16 vCPUs (Intel Xeon).", "a search for a step's saddles with the learned potential PET-MAD (68 atoms): 1,255 s on 16 vCPUs (Intel Xeon).", "rev-vdW-DF2 search for a saddle and its ends in our DFT code, with the learned potential PET-MAD choosing the steps, 2 runs (68 atoms): 426 to 590 s each on 16 vCPUs (AMD EPYC, Intel Xeon).", "rev-vdW-DF2 relaxation of a slab in our DFT code (64 atoms): 22 s on 16 vCPUs (AMD EPYC).", "rev-vdW-DF2 single point on a slab in our DFT code, with a search for lower electronic states, 3 runs (64 to 68 atoms): 13 to 170 s each on 16 vCPUs (AMD EPYC).", "r²SCAN+rVV10 single point on a slab in our DFT code, with a search for lower electronic states, 2 runs (64 to 68 atoms): 57 to 271 s each on 16 vCPUs (AMD EPYC, Intel Xeon).", "optB88-vdW single point on a slab in our DFT code, with a search for lower electronic states, 2 runs (64 to 68 atoms): 25 to 54 s each on 16 vCPUs (AMD EPYC, Intel Xeon).", "RPBE single point on a slab in our DFT code, with a search for lower electronic states, 2 runs (64 to 68 atoms): 15 to 18 s each on 16 vCPUs (AMD EPYC).", "searches for saddles and their ends with a learned potential, and not DFT (68 atoms): 6 s on one shared H100.", "rev-vdW-DF2 force constants of an adsorbate by finite differences in our DFT code (68 atoms): 231 s on 16 vCPUs (AMD EPYC)."]}